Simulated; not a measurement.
{"formula": "HfMo3Mn8", "space_group": "P3m1", "property": "orbital make-up of the electronic states", "method": {"name": "r²SCAN, with Löwdin's projections of the states", "program": "our DFT code", "known_error": "In our tests on 61 crystals, our DFT code and VASP agreed within 0.05 eV on a centre and 1 point on a share nine times in ten, but another choice of orbitals often changes a share by 10 to 60% of itself, and typically moves a centre by 0.1 eV, or by 0.3 for an early metal's d and 0.7 for a metal's p."}, "notes": ["Our DFT code projects the states on free atoms' orbitals, made orthogonal by Löwdin's method, and our own script averages over energy, so counts and shares are approximate.", "A shell's centre is the mean energy of the middle 80% of its filled states, over all its element's atoms, and its marks are the means around their 10% and 90% points. Its count includes its share of the bonds, so a formally empty shell has one too.", "Energies are from the Fermi level, and states are counted down to −12 eV, or −17 for Hf 5d and Mo 4d. A shell may have gaps between its marks, so its centre is a mean and needn't be a level. Weight in a distant band can pull a mark far out, and the centre too.", "Densities of states are of both spins, and are converged to about 5%, except beside narrow peaks and in dips. Those at the Fermi level are averaged over about 0.1 eV, so beside a steep edge they take in its tail.", "The rest of the states lies in shells that aren't named, such as most elements' outer s, or in no orbital, as between the atoms. Most metals' empty p shells aren't projected on, so their neighbours' counts and shares take in part of that weight.", "These states are calculated without spin–orbit coupling, which would split Hf 5d.", "The remaining notes are on the crystal's structure and ground state.", "r²SCAN can give a metal moments that are too large, or that the real one lacks, and can choose the wrong order.", "r²SCAN's large moments on Mn made several metals' volumes over 5% too large in our tests."], "caution": "The crystal's structure or ground state is in some doubt; see the notes after the results.", "values": {"filled_shells": {"Hf 5d": {"electrons_per_atom": 3.2, "centre_eV": -2.25, "lower_mark_eV": -4.6, "upper_mark_eV": -0.5}, "Mo 4d": {"electrons_per_atom": 5.4, "centre_eV": -2.06, "lower_mark_eV": -4.4, "upper_mark_eV": -0.5}, "Mn 3d": {"electrons_per_atom": 5.7, "centre_eV": -2.9, "lower_mark_eV": -4.4, "upper_mark_eV": -0.9}}, "states_at_the_fermi_level_per_eV_per_atom": 0.69, "mean_states_per_eV_per_atom_in_ranges_from_the_fermi_level": {"−1.5 to 0 eV": 1.05, "−0.3 to 0 eV": 0.76, "0 to 0.3 eV": 0.68, "0 to 1.5 eV": 1.02}, "shares_at_the_fermi_level_percent": {"Mn 3d": 44, "Mo 4d": 36, "Hf 5d": 9, "the rest": 11}, "states_at_the_fermi_level_per_eV_per_atom_of_its_element": {"Hf 5d": 0.7, "Mo 4d": 1.0, "Mn 3d": 0.46}}, "structure": {"cell": {"a": 4.981, "c": 7.929}, "sites": [["Hf", "1a", 0, 0, 0], ["Mo", "1a", 0, 0, 0.3686], ["Mo", "1b", "1/3", "2/3", 0.5018], ["Mo", "1b", "1/3", "2/3", 0.8476], ["Mn", "1c", "2/3", "1/3", 0.4313], ["Mn", "1c", "2/3", "1/3", 0.9306], ["Mn", "3d", 0.4936, 0.5064, 0.1857], ["Mn", "3d", 0.839, 0.161, 0.6774]], "relaxed_in": "r²SCAN", "starting_structure": "a calculated one from the Alexandria database"}, "ground_state": {"method": "r²SCAN", "program": "our DFT code", "energy_above_hull_meV_per_atom": 73, "magnetic_order": "antiferromagnetic"}, "notes_on_the_results": {"notes": ["Within 1.5 eV of the Fermi level the density of states, per eV and atom and averaged over about 0.1 eV, is highest (1.49) at the lower end of that range. Within 1.5 eV of the Fermi level it is lowest (0.66) at +0.15 eV.", "The remaining notes are on the crystal's structure and ground state.", "A non-collinear magnetic order, of which none was calculated, is likely to be lower.", "In its magnetic order, a distortion strains the crystal by up to 0.9% and shifts atoms by up to 0.06 Å, which is averaged out in the structure that is given."]}, "run_times": {"this_property": ["Our DFT code, r²SCAN single point with density of states (24 atoms, 140 k-points, 936-point k-mesh for the density of states, spin-polarised): 6.8 min on 16 vCPUs (AMD EPYC)."]}}